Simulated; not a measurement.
{"formula": "TlCoFe2Cl8", "space_group": "P-1", "property": "electric field gradients and quadrupole couplings", "method": {"name": "r²SCAN+U+rVV10 (U = 2.3 eV on Co and 2.5 eV on Fe)", "program": "dft", "known_error": "In our tests on 74 crystals, none a known magnet or with a U, 83 quadrupole couplings lay typically 10% from the measured ones, but small ones can be far off, and in four salts with nearly degenerate d orbitals Fe's Mössbauer splittings were mostly 1.6 to 3 times too large."}, "notes": ["The gradients are for atoms at rest. Vzz is the tensor's principal value of largest size. A coupling is the size of eQVzz/h, for the isotope's tabulated quadrupole moment Q (Stone, IAEA, INDC(NDS)-0833, 2021). A site's number counts its element's sites in the structure's order.", "Spin–orbit coupling is left out, which can move the gradients at and beside Tl. In our tests it moved some heavy elements' by next to nothing, and Bi's in Bi₂Se₃ by over half.", "We haven't compared a gradient at Tl with measurement, so the known error doesn't cover it.", "The gradients are those of the magnetic state, whose order, uneven filling of the orbitals or slight distortion can give a site a gradient or an asymmetry that the structure's symmetry forbids. Where it makes a site's atoms differ, the largest is given. An NQR line leaves out the hyperfine field of that order, which would split it.", "The remaining notes are on the crystal's structure and ground state.", "The crystal's structure is within 0.1 Å of space group C2/m.", "r²SCAN+U+rVV10 can choose the wrong magnetic order, or give one to a crystal that really has none.", "With a U, an order of the d orbitals can distort a crystal far more than it really does."], "caution": "Some of these results are doubtful; see the notes after them.", "structure": {"cell": {"a": 6.078, "b": 6.127, "c": 8.919, "alpha": 82.49, "beta": 82.26, "gamma": 69.6}, "sites": [["Tl", "1a", 0, 0, 0], ["Co", "1b", 0, 0, 0.5], ["Fe", "2i", 0.3906, 0.3914, 0.2852], ["Cl", "2i", 0.2112, 0.724, 0.702], ["Cl", "2i", 0.2387, 0.2389, 0.503], ["Cl", "2i", 0.2741, 0.7868, 0.2974], ["Cl", "2i", 0.3192, 0.3133, 0.0646]], "relaxed_in": "r²SCAN+U+rVV10 (U = 2.3 eV on Co and 2.5 eV on Fe)", "starting_structure": "a calculated one from the Alexandria database"}, "values": {"sites": {"Tl": {"Vzz_1e21_V_per_m2": -10.2, "asymmetry": 0.31}, "Co": {"Vzz_1e21_V_per_m2": 8.38, "asymmetry": 0.28, "isotope": "59Co", "quadrupole_coupling_size_MHz": 85.1, "highest_NQR_line_MHz": 18.1}, "Fe": {"Vzz_1e21_V_per_m2": 11.1, "asymmetry": 0.37}, "Cl1": {"Vzz_1e21_V_per_m2": 9.96, "asymmetry": 0.53, "Vzz_axis": "at 25° to its shortest bond (to Fe)", "isotope": "35Cl", "quadrupole_coupling_size_MHz": 19.7, "highest_NQR_line_MHz": 10.3}, "Cl2": {"Vzz_1e21_V_per_m2": 9.68, "asymmetry": 0.64, "Vzz_axis": "at 26° to its shortest bond (to Fe)", "isotope": "35Cl", "quadrupole_coupling_size_MHz": 19.1, "highest_NQR_line_MHz": 10.2}, "Cl3": {"Vzz_1e21_V_per_m2": 9.87, "asymmetry": 0.45, "Vzz_axis": "at 25° to its shortest bond (to Fe)", "isotope": "35Cl", "quadrupole_coupling_size_MHz": 19.5, "highest_NQR_line_MHz": 10.1}, "Cl4": {"Vzz_1e21_V_per_m2": 8.8, "asymmetry": 0.1, "Vzz_axis": "towards a neighbouring Fe", "isotope": "35Cl", "quadrupole_coupling_size_MHz": 17.4, "highest_NQR_line_MHz": 8.71}}}, "ground_state": {"method": "r²SCAN+U+rVV10", "program": "dft", "energy_above_hull_meV_per_atom": 91, "magnetic_order": "ferrimagnetic", "kind_of_order_is_decided_in_this_method": false}, "notes_on_the_results": {"notes": ["By Löwdin's projections, Cl1's p orbital along the axis of Vzz holds 1.77 electrons, and the two across it 1.89 each on average; Cl2's p orbital along the axis of Vzz holds 1.77 electrons, and the two across it 1.90 each on average; Cl3's p orbital along the axis of Vzz holds 1.77 electrons, and the two across it 1.89 each on average. These counts move charge from anions to cations, so they compare only between sites with like neighbours, and to about 0.03 electron. In our tests an imbalance of under 0.2 electron followed the gradient poorly.", "At Tl, Co and Fe, a coarser mesh of k-points may change the gradient by up to a quarter, or by 0.04 × 10²¹ V/m² where it is small.", "The remaining notes are on the crystal's structure and ground state.", "The crystal's relaxation began in space group C2/m with 12 atoms in the primitive cell, and didn't keep that symmetry.", "The magnetic order is undecided, since the lowest states are too close to rank with confidence.", "The electrons with a U may settle in several states, and this is the lowest that a search found in this cell.", "The ground state's Fermi level lies about 0.2 eV above a gap of about 1.0 eV, with 1 electron between them for every 12 atoms, and about 0.2 eV below a gap of about 1.5 eV, with 1 hole between them for every 12 atoms.", "The crystal comes out as a metal with its U, which suits insulators: a U favours moments, and an order of charges or orbitals that would open a gap can be missed."]}, "run_times": {"this_property": ["r²SCAN+U+rVV10 single point with electric field gradients, 2 runs (12 atoms, spin-polarised): 2.0 min (320 k-points) and 4.5 min (660 k-points) on 16 vCPUs (Intel Xeon).", "r²SCAN+U+rVV10 single point (12 atoms, 320 k-points, spin-polarised): 3.0 min on 16 vCPUs (Intel Xeon).", "Together these used 2.5 vCPU-hours."]}}